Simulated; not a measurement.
{"formula": "Li8LuO6", "space_group": "R-3", "property": "relaxed structure and formation energy", "method": {"name": "r²SCAN", "program": "dft", "known_error": "On oxides and halides in our tests, it missed measured formation enthalpies by 0.07 eV per atom and volumes by 1% on average. Its competing phases and elements may have used any of our builds. Put on one zero, their energies agreed within 0.13 meV per atom in nine of ten, but about one magnetic run in fifty ended in another state."}, "notes": ["A learned potential took the relaxation's first steps, and DFT finished it. No distortion of lower symmetry was looked for, except any that an order of spins or orbitals brings, so the crystal may be unstable against one.", "The hull is built from a list of measured and predicted phases of these elements, in the same method. Most of those were relaxed by a learned potential and then loosely by DFT, which in a few left the potential's cell as it was.", "The states at the Fermi level are averaged over about 0.1 eV.", "A label such as Li1 counts that element's sites, in the structure's order.", "The formation energy is relative to bcc Li, hcp Lu (ferromagnetic in r²SCAN, unlike the real metal; the moments lower that metal by about 25 meV per Lu atom) and O₂ molecules.", "Our list of phases has no other structure of this formula, so none was compared.", "r²SCAN can give a metal moments that are too large, or that the real one lacks, and can choose the wrong order."], "caution": "Some of these results are doubtful; see the notes after them.", "values": {"formation_energy_eV_per_atom": -2.182, "energy_above_hull_meV_per_atom": 59, "cohesive_energy_eV_per_atom": 4.45, "band_gap_eV": 0.0, "states_at_fermi_level_per_eV_per_atom": 0.44, "unenhanced_sommerfeld_coefficient_mJ_per_K2_per_mol_of_atoms": 1.05, "density_g_per_cm3": 3.97, "volume_Å3_per_atom": 9.11, "magnetic_order": "ferromagnetic", "kind_of_order_is_decided_in_this_method": true, "net_moment_μB_per_formula_unit": 1.0, "dimensions_of_bonding": 3, "is_polar": false, "nearest_neighbours_Å": {"Li–O": 1.87, "Lu–O": 2.18}, "neighbours": {"Li1": "6 O (3 at 2.13 and 3 at 2.46 Å) [LiO₆ octahedron, uneven bonds, angles 86 to 96°]", "Li2": "4 O at 1.87 to 2.00 Å [LiO₄ tetrahedron, angles 100 to 121°]", "Lu": "6 O at 2.18 Å [LuO₆ octahedron]", "O": "6 Li (5 at 1.87 to 2.13 and 1 at 2.46 Å) and 1 Lu at 2.18 Å"}, "shortest_distances_of_other_pairs_Å": {"Li–Li": 2.31, "Li–Lu": 2.75}, "lowest_mixture_of_other_formulas": [{"formula": "Li2O", "space_group": "Fm-3m", "share_of_atoms": 0.6, "formation_energy_eV_per_atom": -1.982, "structure_is_from": "the Materials Project"}, {"formula": "LiLuO2", "space_group": "Pnma", "share_of_atoms": 0.267, "formation_energy_eV_per_atom": -3.183, "structure_is_by_analogy": true}, {"formula": "Li2O2", "space_group": "P6_3/mmc", "share_of_atoms": 0.133, "formation_energy_eV_per_atom": -1.528, "structure_is_from": "the Materials Project"}], "energy_above_that_mixture_meV_per_atom": 59}, "structure": {"cell": {"a": 5.499, "c": 15.654}, "sites": [["Li", "6c", 0, 0, 0.3471], ["Li", "18f", 0.0178, 0.3692, 0.878], ["Lu", "3a", 0, 0, 0], ["O", "18f", 0.0094, 0.3552, 0.7504]], "relaxed_in": "r²SCAN", "before_relaxation": {"source": "a calculated one from the Open Quantum Materials Database", "space_group": "R-3", "cell": {"a": 5.524, "c": 15.674}, "sites": [["Li", "6c", 0, 0, 0.3449], ["Li", "18f", 0.0167, 0.3677, 0.878], ["Lu", "3a", 0, 0, 0], ["O", "18f", 0.0085, 0.3529, 0.7502]]}}, "notes_on_the_results": {"notes": ["Through its 6 O, Li1 shares edges with 9 Li and 3 Lu, and corners with 12 Li (Li–O–Li 121 to 163°). Through its 4 O, Li2 shares edges with 5 Li and 1 Lu, and corners with 10 Li (Li–O–Li 99 to 163°) and 2 Lu. Through its 6 O, Lu shares edges with 12 Li, and corners with 12 Li.", "The relaxed crystal is itself among the listed phases, one built by analogy with a form of Li₈CeO₆.", "Its Fermi level lies about 0.3 eV below a gap of about 6.0 eV, with 1 hole between them for every 15 atoms. The crystal's carriers and moments are those of holes in its anions' p bands. A functional without exact exchange spreads such holes too far, and so can a hybrid on the same symmetric structure. A real crystal would probably trap them, on single anions or in bonds between two, and not be a magnetic metal."]}, "run_times": {"relaxation_and_ground_state": ["The learned potential PET-MAD, first guess at the structure, which DFT may not use (15 atoms): 8 s on 4 vCPUs (AMD EPYC).", "r²SCAN single point, 2 runs (15 atoms): 19 s (81 k-points, spin-polarised) and 21 s (7×7×7 k-mesh, light settings) on 4 vCPUs (Intel Xeon).", "r²SCAN single point, 10 runs: from 4 s (15 atoms, 432 k-points, spin-polarised, light settings) to 37 s (30 atoms, 256 k-points, spin-polarised, light settings) on 16 vCPUs, summing to 2.3 min.", "r²SCAN relaxation (15 atoms, 320 k-points, spin-polarised, 6 steps): 6 s on 16 vCPUs (AMD EPYC).", "r²SCAN single point with band energies, 2 runs (15 atoms, 9×9×9 k-mesh, spin-polarised): 12 s (bands at 3 k-points) and 17 s (bands at 294 k-points) on 16 vCPUs (Intel Xeon).", "Together these used 49 vCPU-minutes."]}}